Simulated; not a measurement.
{"series": "Scattering at the faces of Mo (bcc), with a quarter of a further layer, on random sites", "what_changes": "the face", "about": "These values are gathered from the members' own records, and the series may have further members that aren't given here. A pair of members is compared in the methods that have both. The methods disagree on it if two put it in opposite orders, each by more than any stated margin, and it's otherwise too close to tell if one is within that margin. Signs are counted likewise. A percentage is null where the mean size is within the margin. Agreement between methods doesn't show that they're right.", "quantities": [{"quantity": "drift_lost", "methods_and_checks": ["Plane-wave PAW DFT in the DFT code gave the probabilities with which the face reflects each Bloch state at the Fermi level of a half-infinite crystal into each other one. Boltzmann's equation then gave what that costs a current along the face, with the crystal's own band velocities and one mean free path for all states. Nothing is fitted. Structures were relaxed in r²SCAN (with rVV10 under a sheet), in cells about 1 nm wide, but for steps and ordered layers. A learned potential first relaxed any defects and roughness, and annealed or melted any cover that was laid at random, which may have ordered. All methods share those structures. Faces and their endings were chosen by their geometry, and not by their energies. drift_lost is 0 for a face that keeps every electron's velocity along it, and 1 for a diffuse one, and it passes 1 where electrons are turned back. One minus it is the specularity that gives a thick film the same resistivity under Fuchs' boundary condition on this crystal's own Fermi surface. That isn't the one that the free-electron formula would fit, nor the share that keeps its wavevector. The added resistivity times the thickness is for one such face on a film that is much thicker than the mean free path, and doesn't depend on that path. Both are means over the current's directions in the face, unless one is named. A point defect's cross-section is the rise in drift_lost over the flat bare face's, times the area for each defect. The atoms are frozen. Left out are roughness on scales beyond the cell, any conduction by surface states or by a covering layer itself, collisions while an electron lingers at the face, and a thin film's own quantised bands. This method missed its lab check. The main method differed from 14 measured rises in resistivity of thin single-crystal films, of 6 elemental metals, by a factor of 1.8 on average (all too low), with a guessed roughness or cover and the other face diffuse. In the one magnet it was over fourfold too low. It differed from 12 measured effects of covering or roughening a face by a factor of 2.0 on average, and on differences between one metal's covers did hardly better than predicting none. Nearly all of those measurements are from one laboratory. No compound has a firm check. Earlier calculations of scattering at faces missed too. For adsorbates in eight small cells, a cutoff of 570 eV, a thicker slab and a denser self-consistent mesh each moved drift_lost by at most 1.5%, four times the summed k-points by at most 3% (but one bare face's by 7%), and a deeper and finer relaxation by at most 6%. Cells 1.5 times as wide moved it by at most 3% for four rough faces and by +13% for an oxidised one, and raised four lone adsorbates' cross-sections by 0 to 23%. A smearing of 0.2 eV can itself change a face's reflections. Quantum wave packets, in tight-binding models fitted to DFT, were run on wide unrelaxed films 4 to 10 nm thick, with a lifetime of 15 fs. Their rise over the bulk's resistivity was the following multiple of this model's for the same finite film: 1.07 to 1.4 for rough Cu(111) and Cu(100), 1.4 to 1.6 for rough Rh(111), 1.6 to 2.4 for rough Mo(100), 0.8 to 0.9 for flat Cu(111), 1.2 to 1.3 for flat Rh(111), and 1.6 to 1.9 for flat Mo(100). On flat Cu(100) they gave a rise of 2 to 4%, where this model gives under 0.5%."], "members": [{"member": "Mo(110)", "note": "A whole layer of the conductor is 2.23 Å thick.", "r²SCAN": 0.728, "PBEsol": 0.744, "LAK": 0.72}, {"member": "Mo(100)", "note": "A whole layer of the conductor is 1.58 Å thick. In this cell the flat bare face is reconstructed, with its outermost atoms 0.25 Å rms off the crystal's period. It may differ in another cell or when warm.", "r²SCAN": 0.802, "PBEsol": 0.791, "LAK": 0.801}, {"member": "Mo(211)", "note": "A whole layer of the conductor is 1.29 Å thick.", "r²SCAN": 0.742, "PBEsol": 0.755, "LAK": 0.744}], "agreement": {"margin": 0.02, "all methods": {"on_each_member's_sign": {"agree": 3, "disagree": 0}, "on_each_pair's_order": {"agree": 2, "disagree": 0, "too_close_to_tell": 1}}, "PBEsol against r²SCAN": {"on_each_member's_sign": {"agree": 3, "disagree": 0}, "on_each_pair's_order": {"agree": 2, "disagree": 0, "too_close_to_tell": 1}, "mean_difference": 0.006, "mean_absolute_difference_as_percent_of_the_mean_size": 1.8, "mean_absolute_difference_in_changes_between_members_as_percent_of_their_mean_size": 36.5}, "LAK against r²SCAN": {"on_each_member's_sign": {"agree": 3, "disagree": 0}, "on_each_pair's_order": {"agree": 2, "disagree": 0, "too_close_to_tell": 1}, "mean_difference": -0.00233, "mean_absolute_difference_as_percent_of_the_mean_size": 0.5, "mean_absolute_difference_in_changes_between_members_as_percent_of_their_mean_size": 13.5}}}, {"quantity": "one face's added resistivity times the film's thickness, in µΩ cm nm", "methods_and_checks": ["Plane-wave PAW DFT in the DFT code gave the probabilities with which the face reflects each Bloch state at the Fermi level of a half-infinite crystal into each other one. Boltzmann's equation then gave what that costs a current along the face, with the crystal's own band velocities and one mean free path for all states. Nothing is fitted. Structures were relaxed in r²SCAN (with rVV10 under a sheet), in cells about 1 nm wide, but for steps and ordered layers. A learned potential first relaxed any defects and roughness, and annealed or melted any cover that was laid at random, which may have ordered. All methods share those structures. Faces and their endings were chosen by their geometry, and not by their energies. drift_lost is 0 for a face that keeps every electron's velocity along it, and 1 for a diffuse one, and it passes 1 where electrons are turned back. One minus it is the specularity that gives a thick film the same resistivity under Fuchs' boundary condition on this crystal's own Fermi surface. That isn't the one that the free-electron formula would fit, nor the share that keeps its wavevector. The added resistivity times the thickness is for one such face on a film that is much thicker than the mean free path, and doesn't depend on that path. Both are means over the current's directions in the face, unless one is named. A point defect's cross-section is the rise in drift_lost over the flat bare face's, times the area for each defect. The atoms are frozen. Left out are roughness on scales beyond the cell, any conduction by surface states or by a covering layer itself, collisions while an electron lingers at the face, and a thin film's own quantised bands. This method missed its lab check. The main method differed from 14 measured rises in resistivity of thin single-crystal films, of 6 elemental metals, by a factor of 1.8 on average (all too low), with a guessed roughness or cover and the other face diffuse. In the one magnet it was over fourfold too low. It differed from 12 measured effects of covering or roughening a face by a factor of 2.0 on average, and on differences between one metal's covers did hardly better than predicting none. Nearly all of those measurements are from one laboratory. No compound has a firm check. Earlier calculations of scattering at faces missed too. For adsorbates in eight small cells, a cutoff of 570 eV, a thicker slab and a denser self-consistent mesh each moved drift_lost by at most 1.5%, four times the summed k-points by at most 3% (but one bare face's by 7%), and a deeper and finer relaxation by at most 6%. Cells 1.5 times as wide moved it by at most 3% for four rough faces and by +13% for an oxidised one, and raised four lone adsorbates' cross-sections by 0 to 23%. A smearing of 0.2 eV can itself change a face's reflections. Quantum wave packets, in tight-binding models fitted to DFT, were run on wide unrelaxed films 4 to 10 nm thick, with a lifetime of 15 fs. Their rise over the bulk's resistivity was the following multiple of this model's for the same finite film: 1.07 to 1.4 for rough Cu(111) and Cu(100), 1.4 to 1.6 for rough Rh(111), 1.6 to 2.4 for rough Mo(100), 0.8 to 0.9 for flat Cu(111), 1.2 to 1.3 for flat Rh(111), and 1.6 to 1.9 for flat Mo(100). On flat Cu(100) they gave a rise of 2 to 4%, where this model gives under 0.5%."], "members": [{"member": "Mo(110)", "note": "A whole layer of the conductor is 2.23 Å thick.", "r²SCAN": 7.67, "PBEsol": 7.62, "LAK": 7.84}, {"member": "Mo(100)", "note": "A whole layer of the conductor is 1.58 Å thick. In this cell the flat bare face is reconstructed, with its outermost atoms 0.25 Å rms off the crystal's period. It may differ in another cell or when warm.", "r²SCAN": 10.26, "PBEsol": 9.69, "LAK": 10.78}, {"member": "Mo(211)", "note": "A whole layer of the conductor is 1.29 Å thick.", "r²SCAN": 8.51, "PBEsol": 8.41, "LAK": 8.83}], "agreement": {"margin": 0.3, "all methods": {"on_each_member's_sign": {"agree": 3, "disagree": 0}, "on_each_pair's_order": {"agree": 3, "disagree": 0}}, "PBEsol against r²SCAN": {"on_each_member's_sign": {"agree": 3, "disagree": 0}, "on_each_pair's_order": {"agree": 3, "disagree": 0}, "mean_difference": -0.24, "mean_absolute_difference_as_percent_of_the_mean_size": 2.7, "mean_absolute_difference_in_changes_between_members_as_percent_of_their_mean_size": 20.1}, "LAK against r²SCAN": {"on_each_member's_sign": {"agree": 3, "disagree": 0}, "on_each_pair's_order": {"agree": 3, "disagree": 0}, "mean_difference": 0.337, "mean_absolute_difference_as_percent_of_the_mean_size": 3.8, "mean_absolute_difference_in_changes_between_members_as_percent_of_their_mean_size": 13.5}}}]}